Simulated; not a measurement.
{"material": "amorphous Al₄₇B₂₉Ti₂₄ oxide", "family": "silicate glasses and oxynitrides", "design": {"base": "Al", "second": "Ti", "second_percent": 24, "third": "B", "third_percent": 29, "fourth": null, "fourth_percent": 0, "nitrogen": 0}, "nominal_atomic_percent": {"Al": 17.94, "B": 11.07, "O": 61.83, "Ti": 9.16}, "method": "One cell of this glass, which learned potentials quenched from the melt and DFT then relaxed. One cell's values scatter about the glass's. Springs kept the hot anions from pairing. So fast a quench leaves more disorder than a real glass has, and the composition may really crystallise or unmix. VASP then calculated the cells in r²SCAN+rVV10 at one k-point, without spin. A cell counts as relaxed if no force is over 0.15 eV/Å. A learned potential proposes how the ions follow a strain or a field, and directions in which it slides are pinned. That can leave one cell's modulus a fifth too high. The moduli are Voigt's averages, an upper bound. Neighbours are counted within 1.32 times the cation's usual distance to its three nearest anions, and their means are over the cations. The mean bond length averages each kind of bond's median. The formation energy is from the elements' crystals and molecules, whose runs had their own cutoff and k-meshes, with no correction. The electrons' responses are plain r²SCAN's. The spectrum is of independent electrons on a finer mesh, with the empty bands raised by HSE06's shift. Tauc's line is fitted where α is 30,000 to 200,000 per cm, and no gap is given where it ends well below the cells' lowest transitions. The index is at 633 nm, from ε∞ in a finite field, with that spectrum's dispersion.", "check_against_measurements": {"summary": "Against measurements on dense films and bulk glasses of oxides and oxynitrides, this method's mean error, and its root-mean-square error in a change, were: density 1% low and 5% (45 cases); Young's modulus 18% low and 21% (29 cases); index 1% high and 3% (34 cases); dielectric constant κ 3% low and 37% (76 cases); Tauc gap 13% low and 23% (31 cases, and 1 with no value). Over amorphous materials of all sorts, they were 1% high and 2% for 50 bond lengths, and 1% high and 13% for 53 coordination numbers. No formation energy or thermal conductivity was compared.", "properties": {"density": {"bar": "met", "least_change_taken_as_resolved": "12%"}, "Young's modulus": {"bar": "missed, with an error in a change of 21% (23% among films), against a bar of 11% and 64% for predicting no change", "least_change_taken_as_resolved": "26%"}, "refractive index": {"bar": "missed, with an error in a change of 4.1% among films, against a bar of 3.5% and 19% for predicting no change", "least_change_taken_as_resolved": "7%"}, "dielectric constant κ": {"bar": "missed, with an error in a change of 37% (45% among films), against a bar of 15% and 90% for predicting no change", "least_change_taken_as_resolved": "57%"}, "Tauc gap": {"bar": "missed, with an error in a change of 23%, against a bar of 9% and 39% for predicting no change", "least_change_taken_as_resolved": "26%"}, "mean bond length": {"bar": "missed, with an error in a change of 2.7% among films, against a bar of 2% and 22% for predicting no change", "least_change_taken_as_resolved": "4%"}, "mean coordination number": {"bar": "missed, with an error in a change of 13% (15% among films), against a bar of 10% and 69% for predicting no change", "least_change_taken_as_resolved": "17%"}}}, "atoms_in_the_cell": {"Al": 19, "B": 11, "O": 63, "Ti": 9}, "density_g_per_cm3": 2.933, "youngs_modulus_gpa": 114.808, "mean_coordination": 4.385, "mean_bond_length_angstrom": 1.758, "formation_energy_ev_per_atom": -3.039, "static_dielectric_constant": 8.657, "refractive_index": 1.779, "tauc_gap_ev": 4.123, "bulk_modulus_gpa": 86.057, "shear_modulus_gpa": 44.929, "electronic_dielectric_constant": 3.073, "hse06_gap_between_levels_at_gamma_ev": 4.274, "failures": [], "structure_from_the_learned_potential": {"cubic_cell_side_angstrom": 10.556, "positions_angstrom": {"Al": [[3.817, 5.154, 1.876], [9.086, 3.261, 10.513], [2.818, 3.102, 5.844], [10.375, 3.475, 7.667], [7.065, 3.684, 8.106], [6.355, 0.332, 2.582], [10.549, 2.909, 4.756], [6.564, 7.079, 4.831], [9.45, 0.688, 6.809], [3.694, 1.364, 1.604], [1.143, 6.987, 2.684], [0.216, 1.272, 10.181], [10.21, 8.461, 8.024], [7.778, 8.093, 2.133], [0.943, 4.021, 1.557], [2.134, 4.989, 8.02], [5.244, 1.791, 6.566], [8.592, 5.091, 5.934], [3.387, 6.235, 4.612]], "B": [[1.405, 10.318, 8.16], [1.82, 2.503, 3.422], [5.743, 6.915, 0.932], [5.539, 5.161, 9.874], [0.009, 7.207, 5.478], [3.381, 3.774, 10.372], [0.679, 9.617, 1.744], [4.963, 2.868, 3.476], [10.137, 5.838, 9.292], [5.813, 9.747, 5.118], [9.608, 6.086, 0.969]], "O": [[10.019, 7.126, 9.131], [8.942, 7.179, 1.203], [1.63, 0.928, 8.991], [10.029, 2.513, 9.052], [4.964, 6.45, 1.878], [0.901, 10.463, 0.685], [3.513, 2.023, 7.03], [2.249, 1.767, 2.431], [9.403, 5.203, 10.383], [9.628, 6.417, 5.983], [5.085, 1.707, 2.635], [6.235, 0.404, 0.711], [2.629, 6.099, 3.005], [6.31, 3.661, 3.728], [7.942, 0.679, 7.766], [10.091, 2.234, 6.352], [0.439, 4.997, 8.659], [5.11, 6.194, 4.453], [5.822, 0.189, 6.087], [1.407, 3.904, 6.752], [0.574, 8.023, 6.502], [9.134, 4.058, 4.611], [3.557, 4.746, 5.658], [10.526, 9.834, 2.848], [6.955, 5.635, 5.83], [4.57, 2.566, 4.906], [4.594, 4.552, 0.148], [0.12, 2.744, 0.748], [8.985, 10.364, 5.354], [10.511, 10.269, 7.815], [5.603, 9.83, 3.822], [8.938, 0.728, 10.393], [2.325, 10.038, 7.117], [3.621, 2.323, 0.104], [3.839, 10.331, 9.392], [7.657, 7.225, 3.576], [3.839, 8.088, 10.451], [6.417, 9.643, 9.085], [2.67, 6.616, 7.863], [1.072, 3.683, 3.282], [3.757, 10.208, 1.235], [9.79, 1.897, 3.522], [2.972, 3.789, 9.02], [1.38, 8.393, 1.579], [8.688, 4.244, 7.483], [5.455, 1.624, 8.462], [2.477, 4.42, 0.819], [5.824, 4.745, 8.648], [0.451, 7.248, 4.22], [6.252, 8.563, 5.785], [8.322, 3.532, 1.592], [1.418, 8.951, 8.971], [6.184, 6.259, 10.373], [7.894, 9.804, 2.452], [1.748, 2.168, 4.767], [6.317, 3.224, 6.551], [7.476, 1.372, 3.467], [4.069, 3.828, 2.982], [8.488, 8.588, 7.547], [6.296, 8.21, 1.079], [0.201, 5.716, 1.688], [7.534, 2.839, 9.629], [3.067, 7.762, 5.366]], "Ti": [[5.504, 4.457, 5.243], [2.503, 9.236, 10.507], [9.092, 0.176, 3.611], [7.342, 0.926, 9.694], [5.183, 9.495, 0.001], [2.414, 8.182, 6.941], [8.117, 3.074, 3.254], [7.088, 9.58, 7.377], [3.646, 1.573, 8.862]]}}, "structure_relaxed_by_dft": {"cubic_cell_side_angstrom": 10.544, "positions_angstrom": {"Al": [[3.819, 5.146, 1.866], [9.073, 3.246, 10.496], [2.821, 3.087, 5.829], [10.362, 3.471, 7.651], [7.069, 3.713, 8.082], [6.349, 0.322, 2.578], [0.004, 2.906, 4.765], [6.552, 7.075, 4.837], [9.426, 0.682, 6.809], [3.689, 1.353, 1.601], [1.134, 6.961, 2.674], [0.21, 1.267, 10.17], [10.227, 8.454, 8.036], [7.766, 8.1, 2.128], [0.939, 4.01, 1.558], [2.128, 4.983, 7.999], [5.245, 1.787, 6.567], [8.59, 5.1, 5.913], [3.379, 6.232, 4.594]], "B": [[1.413, 10.315, 8.148], [1.813, 2.477, 3.417], [5.716, 6.934, 0.926], [5.52, 5.188, 9.837], [0.018, 7.209, 5.478], [3.383, 3.768, 10.355], [0.661, 9.592, 1.735], [4.957, 2.856, 3.477], [10.129, 5.828, 9.279], [5.802, 9.733, 5.123], [9.578, 6.071, 0.964]], "O": [[10.035, 7.123, 9.144], [8.911, 7.163, 1.203], [1.645, 0.934, 8.996], [10.026, 2.512, 9.039], [4.971, 6.433, 1.884], [0.872, 10.433, 0.667], [3.513, 2.023, 7.033], [2.243, 1.752, 2.418], [9.383, 5.185, 10.361], [9.607, 6.432, 5.981], [5.076, 1.691, 2.637], [6.202, 0.405, 0.701], [2.629, 6.084, 2.987], [6.318, 3.641, 3.738], [7.915, 0.678, 7.762], [10.069, 2.225, 6.346], [0.44, 4.99, 8.634], [5.106, 6.18, 4.455], [5.82, 0.192, 6.086], [1.403, 3.89, 6.73], [0.591, 8.023, 6.499], [9.133, 4.054, 4.605], [3.544, 4.739, 5.638], [10.516, 9.822, 2.853], [6.946, 5.621, 5.815], [4.555, 2.56, 4.911], [4.593, 4.559, 0.136], [0.118, 2.732, 0.754], [8.95, 10.341, 5.363], [10.5, 10.272, 7.821], [5.604, 9.806, 3.82], [8.903, 0.763, 10.386], [2.322, 10.044, 7.091], [3.637, 2.318, 0.109], [3.843, 10.297, 9.368], [7.656, 7.269, 3.597], [3.841, 8.058, 10.458], [6.41, 9.612, 9.077], [2.674, 6.608, 7.841], [1.068, 3.67, 3.285], [3.724, 10.188, 1.229], [9.779, 1.888, 3.535], [2.971, 3.774, 8.997], [1.353, 8.359, 1.562], [8.687, 4.252, 7.461], [5.446, 1.606, 8.468], [2.473, 4.403, 0.815], [5.816, 4.763, 8.612], [0.475, 7.224, 4.221], [6.215, 8.54, 5.806], [8.315, 3.506, 1.588], [1.436, 8.943, 8.945], [6.137, 6.308, 10.323], [7.893, 9.814, 2.42], [1.749, 2.144, 4.766], [6.317, 3.212, 6.549], [7.46, 1.361, 3.486], [4.082, 3.833, 2.984], [8.499, 8.583, 7.56], [6.274, 8.225, 1.091], [0.189, 5.697, 1.685], [7.524, 2.856, 9.592], [3.074, 7.764, 5.344]], "Ti": [[5.493, 4.449, 5.226], [2.511, 9.214, 10.497], [9.078, 0.168, 3.619], [7.312, 0.948, 9.664], [5.177, 9.494, 10.531], [2.441, 8.188, 6.922], [8.122, 3.05, 3.258], [7.085, 9.544, 7.378], [3.633, 1.578, 8.857]]}}, "run_times": ["melt and quench on the learned potential PET-MAD-S 1.6 (with VASP's single points, to correct its pressure), 6 runs (97 to 102 atoms): 7,481 to 9,728 s each on 4 vCPUs (AMD EPYC).", "r²SCAN+rVV10 relaxation in VASP, 6 runs (97 to 102 atoms): 262 to 1,343 s each on 16 vCPUs (AMD EPYC).", "r²SCAN response to a field in VASP, 4 runs (97 to 102 atoms): 789 to 1,622 s each on 16 vCPUs (AMD EPYC, Intel Xeon).", "r²SCAN response to a field in VASP (again, by damped steps, as the Born charges had missed their sum rule) (97 atoms): 1,336 s on 16 vCPUs (AMD EPYC).", "r²SCAN+rVV10 force constants in VASP, 4 runs (97 to 102 atoms): 421 to 780 s each on 16 vCPUs (AMD EPYC).", "r²SCAN+rVV10 elastic constants in VASP, 5 runs (97 to 102 atoms): 636 to 1,580 s each on 16 vCPUs (AMD EPYC, Intel Xeon).", "HSE06 levels in VASP, 4 runs (97 to 102 atoms): 123 to 207 s each on 16 vCPUs (AMD EPYC).", "r²SCAN optical spectrum in VASP, 4 runs (97 to 102 atoms): 480 to 711 s each on 16 vCPUs (AMD EPYC).", "r²SCAN+rVV10 elastic constants in VASP, with no result: 1,487 s on 16 vCPUs (AMD EPYC)."]}